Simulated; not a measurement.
{"formula": "ZrC", "space_group": "Fm-3m", "property": "band gap", "method": {"name": "HSE06, without phonons or spin–orbit coupling", "program": "dft", "known_error": "In our tests HSE06 closed several narrow gaps, of up to 0.3 eV, and an optical one of 0.75 eV. A zero can also be false where the real crystal has a lower symmetry."}, "values": {"band_gap_eV": 0.0}, "structure": {"cell": {"a": 4.711}, "sites": [["Zr", "4a", 0, 0, 0], ["C", "4b", 0.5, 0.5, 0.5]], "relaxed_in": "r²SCAN", "starting_structure": "a measured one from the Crystallography Open Database"}, "ground_state": {"method": "r²SCAN", "program": "dft", "energy_above_hull_meV_per_atom": 0, "band_gap_eV": 0.0, "magnetic_order": "none"}, "run_times": {"this_property": ["HSE06 single point with band energies (2 atoms, 8×8×8 k-mesh, bands at 3 k-points): 7 s on 16 vCPUs (Intel Xeon)."]}}